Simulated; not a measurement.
{"formula": "Bi2SeCl2", "space_group": "C2/m", "property": "refractive index and optical absorption", "method": {"name": "r²SCAN+rVV10 by independent particles, moved to HSE06's gap, without excitons, local fields, phonons or spin–orbit coupling", "program": "dft", "known_error": "In our test on PbTe, whose gap spin–orbit coupling nearly closes, this method falsely made it a solar cell of 28% efficiency."}, "notes": ["If p, d or f levels of Bi form a band edge, spin–orbit coupling mixes them, which can brighten a weak or forbidden transition, though not one that parity forbids, and can shrink the spread between polarisations.", "The onsets share the error of HSE06's gap. In our tests on 56 compounds of Tl, Pb or Bi, HSE06 without spin–orbit coupling missed the measured gap by 0.5 eV on average, and was usually too wide.", "Coordinates of k are in the reciprocal axes of the conventional cell.", "The remaining notes are on the crystal's structure and ground state.", "Without spin–orbit coupling, the gap in r²SCAN+rVV10 of a compound of Pb, Bi or Po can be far wider than the real one, as it is in PbTe and Bi₂Te₃.", "With spin–orbit coupling a gap in r²SCAN+rVV10 is usually too narrow, so it needn't be nearer the real one than the gap without."], "caution": "Some of these results are doubtful; see the notes after them.", "structure": {"cell": {"a": 17.085, "b": 4.255, "c": 8.63, "beta": 104.65}, "sites": [["Bi", "4i", 0.1264, 0, 0.4564], ["Bi", "4i", 0.3165, 0, 0.0555], ["Se", "4i", 0.2822, 0, 0.3553], ["Cl", "4i", 0.0499, 0, 0.6982], ["Cl", "4i", 0.3958, 0, 0.7817]], "relaxed_in": "r²SCAN+rVV10", "starting_structure": "a calculated one from the Alexandria database"}, "values": {"refractive_index_at_long_wavelengths": 2.91, "electronic_permittivity": 8.45, "refractive_index_at_589_nm": 3.45, "refractive_index_at_589_nm_by_polarisation": {"along a": 3.15, "perpendicular to the ab plane": 3.46, "along b": 3.72}, "birefringence_at_long_wavelengths": 0.178, "birefringence_at_589_nm": 0.572, "abbe_number": null, "onset_of_direct_absorption_at_1_per_μm_eV": 1.65, "onset_above_band_gap_eV": 0.51, "onset_of_direct_absorption_at_10_per_μm_eV": 2.33, "direct_absorption_at_589_nm_per_μm": 5.1, "efficiency_of_an_ideal_solar_cell_0.5_μm_thick_by_direct_absorption_percent": 19.5}, "ground_state": {"method": "r²SCAN+rVV10", "program": "dft", "energy_above_hull_meV_per_atom": 47, "magnetic_order": "none"}, "notes_on_the_results": {"notes": ["Spin–orbit coupling takes much of HSE06's gap, so this spectrum, which lacks it, may be far from the real one.", "Every transition is moved up by 0.28 eV, which makes the least direct gap 1.26 eV, as in HSE06. The band gap in HSE06 is 1.14 eV, and without phonons nothing is absorbed between the two.", "The transition across r²SCAN+rVV10's least direct gap, at the zone-boundary point k = (0, 0, 0.5), is forbidden or nearly so: its Kane energy 2|p|²/m is under 0.01 eV. The first transition at that point whose mean Kane energy is 1 eV or more lies 1.26 eV higher.", "Direct absorption that is under 1 per μm, but can still matter in a thick piece, begins at the least direct gap of 1.26 eV.", "Some polarisation reaches 1 per μm at 1.63 eV, and at 1.78 eV all of them do, a spread of 0.15 eV. The first polarisation lies at 33° from c and the last along b, 90° apart.", "Up to 8 eV, the mean ε₂, smoothed by 0.1 eV, has a peak of 14 at 4.3 eV.", "Light of 589 nm lies above the direct gap, so the index there is the real part of a complex one, which we haven't tested and which can change fast with the wavelength. The mean index rises by 0.1892 from 656 to 486 nm, for an Abbe number of 13.0, which doesn't count, since the crystal absorbs at or near those wavelengths.", "Sunlight (AM1.5G) offers 42.9 mA/cm² above the band gap of 1.14 eV, of which a film 500 nm thick on a mirror, with no reflection at its front, absorbs 25.4 by direct transitions. With only the radiative loss of a perfect absorber with that gap, a film's efficiency would be 19.5%.", "Spin–orbit coupling, which is left out, narrows the least direct gap by 1.05 eV, and may move the onsets by as much. The absorption at 589 nm could then be much stronger. A solar cell's efficiency could be far from this one.", "Spin–orbit coupling may invert these bands, which would make this spectrum's edge false.", "The remaining notes are on the crystal's structure and ground state.", "Spin–orbit coupling takes the ground state's density of states at the Fermi level from 0.00 to 0.02 per eV per atom."]}, "run_times": {"this_property": ["HSE06 single point with band energies (10 atoms, 80 k-points, bands at 4 k-points): 35 s on 32 vCPUs (Intel Xeon).", "r²SCAN+rVV10 single point with independent-particle optics (10 atoms, 60 k-points, 30-point k-mesh for the optics, 114 bands, k·p interpolation between the k-points): 72 s on 4 vCPUs (Intel Xeon).", "r²SCAN+rVV10 single point with independent-particle optics (10 atoms, 60 k-points, 1 k-point for the optics, 17 empty bands): 39 s on 4 vCPUs (Intel Xeon).", "Together these used 26 vCPU-minutes."]}}